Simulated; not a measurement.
{"formula": "Rb2OsBr4F2", "space_group": "C2/m", "property": "magnetic ordering temperature, exchange couplings and magnons", "method": {"name": "r²SCAN+rVV10 fit to collinear orders' energies, with a classical Monte Carlo", "program": "The DFT code and UppASD 6.0.2", "known_error": "On insulators in our tests, it came within a quarter of the measured ordering temperature for 8 of 17, and was mostly too high."}, "notes": ["The couplings are from the energies of collinear orders, with the relaxed crystal held. 16 runs were made, in cells of up to 36 atoms. The k-meshes have 24 to 48 points.", "The magnons are from linear spin-wave theory without anisotropy.", "The Curie–Weiss temperature is much rougher than an ordering temperature, and can have the wrong sign where couplings compete.", "A coupling's neighbours are the number of such pairs that an atom of its first site has, on average.", "With the same couplings, quantum spins S would have mean-field and Curie–Weiss temperatures (S + 1)/S times as large as these classical ones.", "The values leave out spin–orbit coupling.", "The remaining notes are on the crystal's structure and ground state.", "Without a U, the gap in r²SCAN+rVV10 of a compound with moments on an open d shell can be several times too narrow.", "The magnetic orders were compared without spin–orbit coupling, which is strong on Os, and can change which is lowest.", "r²SCAN+rVV10 can choose the wrong magnetic order, or give one to a crystal that really has none."], "caution": "The crystal's structure or ground state is in some doubt; see the notes after the results.", "structure": {"cell": {"a": 11.827, "b": 7.356, "c": 7.308, "beta": 128.17}, "sites": [["Rb", "4i", 0.2507, 0, 0.6973], ["Os", "2a", 0, 0, 0], ["Br", "8j", 0.0339, 0.2404, 0.7947], ["F", "4i", 0.2015, 0, 0.2546]], "relaxed_in": "r²SCAN+rVV10", "starting_structure": "a calculated one from the Alexandria database"}, "values": {"neel_temperature_K": 8.1, "mean_field_temperature_K": 11, "curie_weiss_temperature_K": -11, "model_keeps_the_order": true, "magnon_bandwidth_meV": 3.3, "fastest_magnon_speed_km_per_s": 2.3, "slowest_magnon_speed_km_per_s": 1.3, "mean_spins_with_what_they_induce_μB": {"Os": 2.0}, "chief_couplings": [{"pair": "Os–Os", "distance_Å": 6.96, "neighbours": 4, "spins": "opposed", "J_meV": -0.54}, {"pair": "Os–Os", "distance_Å": 6.96, "neighbours": 4, "spins": "opposed", "J_meV": -0.18}, {"pair": "Os–Os", "distance_Å": 7.31, "neighbours": 2, "spins": "parallel", "J_meV": 0.12}, {"pair": "Os–Os", "distance_Å": 7.36, "neighbours": 2, "spins": "parallel", "J_meV": -0.12}, {"pair": "Os–Os", "distance_Å": 9.3, "neighbours": 2, "spins": "parallel", "J_meV": -0.01}]}, "ground_state": {"method": "r²SCAN+rVV10", "program": "dft", "energy_above_hull_meV_per_atom": 8, "magnetic_order": "antiferromagnetic"}, "notes_on_the_results": {"notes": ["They are fitted to E = −Σ J e·e over pairs of unit vectors, so a positive J favours parallel spins. There are 5 couplings, out to 9.3 Å, which take in those of longer bonds. The fit misses the energies by 0.00 meV per spin, where those energies span 2.9 meV per spin.", "All of one atom's couplings add up to: Os +2.85 meV. In such a sum each counts as positive where it favours this order. In the model, parallel spins lie 2.9 meV per spin above this order, with the structure held.", "In the model this order is stable against every small turn, so no spiral, canting or other order lies lower.", "The remaining notes are on the crystal's structure and ground state.", "By the formula's charges, its Os has four 5d electrons, and in an octahedron spin–orbit coupling usually leaves such an ion with no moment (J = 0). So the real crystal may well have no moments on Os, and no order of them. In our tests K₂OsBr₆ and Ba₂YIrO₆ kept their moments even with the coupling, though both are really non-magnetic (Warzanowski et al., doi:10.1103/PhysRevB.108.125120, 2023; and Hammerath et al., arXiv:1707.06027, 2017)."]}, "run_times": {"this_property": ["r²SCAN+rVV10 single point, 16 runs (spin-polarised): from 9 s (18 atoms, 42 k-points) to 63 s (36 atoms, 24 k-points) on 16 vCPUs, summing to 6.9 min.", "UppASD, classical Heisenberg Monte Carlo temperature scan with the model's ground state and spin waves (2 spins and 14 couplings per cell, supercells of some thousands of spins): 13 s on 16 vCPUs (Intel Xeon).", "Together these used 1.9 vCPU-hours."]}}